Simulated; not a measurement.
{"formula": "RbPa2Br8", "space_group": "P-1", "property": "effective masses", "method": {"name": "r²SCAN+rVV10 without spin–orbit coupling or phonons, as the bare bands' conductivity masses, averaged over each edge's carriers at 300 K", "program": "The DFT code and BoltzTraP2 26.3.1", "known_error": "We have no test on magnets or on bands as narrow as its holes', whose masses depend strongly on the functional, and whose real carriers often hop as small polarons."}, "notes": ["A carrier's mass is the harmonic mean over directions.", "The distance to the next band is the least at one k-point, among the states within 0.1 eV of the edge.", "A density-of-states mass is that of one band with both spins which would hold as many carriers.", "The moments are held in their order, which a real crystal may have lost at 300 K. Another order, even of nearly the same energy, can halve or double a heavy mass.", "Values are capped at 50 mₑ. A heavier mass is only rough, and the interpolation's noise can make it far too light.", "In reality an actinide's 5f bands are much changed by spin–orbit coupling and by correlation, which are left out, so the figures for any edge that is made of them are only a rough guide.", "Coordinates of k are in the reciprocal axes of the conventional cell.", "The remaining notes are on the crystal's structure and ground state.", "Few compounds of Pa have been made, so a missing competing phase is likelier than usual.", "A partly filled 5f shell has several states in r²SCAN, and a calculation can end in one that is up to 0.1 eV per atom above the lowest, with another gap and another ranking of the magnetic orders. An order of the 5f electrons can distort a crystal far more here than it really does: in our tests it strained a cubic one by 3.5%.", "r²SCAN puts the filled 5f levels of protactinium too high and the empty ones too low, so the real gap may be much wider than r²SCAN's, as it was by 1.5 to 2 eV in our tests of three dioxides.", "r²SCAN+rVV10 can choose the wrong magnetic order, or give one to a crystal that really has none."], "caution": "Some of these results are doubtful; see the notes after them.", "structure": {"cell": {"a": 7.001, "b": 7.062, "c": 8.53, "alpha": 107.79, "beta": 95.62, "gamma": 100.91}, "sites": [["Rb", "1a", 0, 0, 0], ["Pa", "2i", 0.3173, 0.2238, 0.5656], ["Br", "2i", 0.0945, 0.8392, 0.6002], ["Br", "2i", 0.1931, 0.4253, 0.8553], ["Br", "2i", 0.3269, 0.4406, 0.3167], ["Br", "2i", 0.3901, 0.9265, 0.2632]], "relaxed_in": "r²SCAN+rVV10", "starting_structure": "a calculated one from the Alexandria database"}, "values": {"electron_mass_mₑ": 2.7, "electron_masses_by_direction_mₑ": {"at 10° from the normal to the bc plane": 1.1, "along b": 5.5, "normal to the ab plane": "over 50"}, "electron_density_of_states_mass_mₑ": 3.0, "effective_density_of_conduction_states_at_300_K_per_cm3": 1.3e+20, "conduction_bottom_at": "zone-boundary point k = (0.5, −0.5, 0.5)", "distance_to_the_next_conduction_band_of_its_spin_eV": 0.32, "distance_to_the_conduction_bottom_of_the_other_spin_eV": 1.02, "hole_mass_mₑ": 5.6, "hole_masses_by_direction_mₑ": {"at 3° from a": 2.1, "at 14° from b": 16, "normal to the ab plane": "over 50"}, "hole_density_of_states_mass_mₑ": 5.6, "effective_density_of_valence_states_at_300_K_per_cm3": 3.4e+20, "valence_top_at": "zone-boundary point k = (0.5, 0, 0)", "distance_to_the_next_valence_band_of_its_spin_eV": 0.26, "distance_to_the_valence_top_of_the_other_spin_eV": "over 3"}, "ground_state": {"method": "r²SCAN+rVV10", "program": "dft", "energy_above_hull_meV_per_atom": 26, "magnetic_order": "ferromagnetic", "kind_of_order_is_decided_in_this_method": false}, "notes_on_the_results": {"notes": ["Electrons, whose edge lies at the zone-boundary point k = (0.5, −0.5, 0.5): 1.07 mₑ at 10° from the normal to the bc plane, 5.55 along b and 710 normal to the ab plane, with a harmonic mean of 2.69. Their density-of-states mass, that of one band with both spins which would hold as many carriers as all their valleys do, is 2.96 mₑ. At the edge's own wavevector, the next band of its spin lies 0.49 eV higher. Among the states within 0.1 eV of the edge, that vertical distance falls to about 0.32 eV. The other spin's edge lies about 1.02 eV higher.", "Holes, whose edge lies at the zone-boundary point k = (0.5, 0, 0): 2.14 mₑ at 3° from a, 15.9 at 14° from b and 360 normal to the ab plane, with a harmonic mean of 5.63. Their density-of-states mass, that of one band with both spins which would hold as many carriers as all their valleys do, is 5.63 mₑ. At the edge's own wavevector, the next band of its spin lies 0.39 eV lower. Among the states within 0.1 eV of the edge, that vertical distance falls to about 0.26 eV. The other spin's edge lies about 3.08 eV lower.", "HSE06 puts the valence top at zone-boundary point k = (0.5, 0, −0.5), so the holes' masses may differ from these.", "The gap of these bands, 0.13 eV, is well under HSE06's, 0.79, so their edges may be other states than the real ones, or have other shapes.", "The remaining notes are on the crystal's structure and ground state.", "The crystal's relaxation began in space group C2/m with 11 atoms in the primitive cell, and didn't keep that symmetry.", "The ground state's moments on protactinium are the spins alone, without the orbital moments that spin–orbit coupling brings. The real moments on protactinium, and their order, may be quite different, or they may vanish.", "The magnetic order is undecided, since an order that lay near or below parallel spins in rougher runs has no final run on this structure."]}, "run_times": {"this_property": ["r²SCAN+rVV10 single point with band energies, 5 runs (11 atoms, 120 k-points, spin-polarised): from 59 s (bands at 264 k-points) to 2.1 min (bands at 320 k-points) on 16 vCPUs (Intel Xeon), summing to 8.3 min.", "BoltzTraP2, band interpolation and Boltzmann transport (11 atoms, 6 bands, 561 irreducible k-points): 7 s on 4 vCPUs (AMD EPYC).", "Together these used 2.2 vCPU-hours."]}}